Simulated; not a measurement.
{"material": "amorphous Sm₀.₉Sc₀.₁O₁.₅ on 4H-SiC", "family": "amorphous insulators on GaN and silicon carbide", "design": {"channel": "4H-SiC", "host": "Sm", "guest": "Sc", "share": 0.1, "nitrogen": 0}, "what": "one periodic stack of partly crystallised Sm₀.₉Sc₀.₁O₁.₅ and 4H-SiC(0001), with two interfaces", "formula": "Sc4Sm32C120H24O66Si120", "method": "Quenched from the melt with the learned potential PET-MAD, and partly relaxed in r²SCAN (our DFT code) with the channel's inner planes held. The barriers use this stack's line-up, HSE06 edges for the channel, and dielectric-dependent PBE0 edges for the vibrating glass. The channel is two mirrored halves, whose backs are capped with hydrogen and face each other across a gap.", "check_against_measurements": {"summary": "Barriers for holes were compared with 18 photoemission values from three groups, mostly of simple oxides on GaN. A change of insulator within one group's values was 0.63 eV off, against 1.03 eV for predicting no change, but among the metal oxides alone it was hardly better than predicting no change. Barriers for electrons failed the same check (1.6 eV off, no better than no change), and oxynitrides, the interface's own dipole and the other properties are unchecked.", "properties": {"barrier for holes": {"bar": "missed, with an error in a change of 0.63 eV, where 0.5 was allowed and predicting no change gives 1.03", "least_change_taken_as_resolved": "0.65 eV"}}, "failed": {"barrier for electrons": "an error in a change of 1.63 eV, against a bar of 0.50 and 1.60 for predicting no change"}}, "known_limit": "Against 12 measured cases on GaN and SiC, ten of this method's conduction edges were within about 0.8 eV, as often high as low. MgO's was about 3 eV too low, and that of an oxide of Al and Ti 1.5 eV too high. So a change in the barrier for electrons between insulators was no better than predicting none. Where our DFT code holds a lanthanide's 4f shell in the core, it uses pslibrary's PAW files with an added f projector. That projector was set by agreement with VASP, so a repeat in VASP isn't wholly independent.", "caveats": ["The learned potential treated Sm as Y. DFT has Sm with its 4f shell in the core, so the edges leave out any 4f levels.", "By our own rule, a cell is partly crystallised if its cations' strongest Bragg peak is over half a perfect crystal's. Glassy ones have 0.15 to 0.4 of it, and some lie between.", "The hybrid's gaps of these glasses can miss those of real films by about 2 eV either way. Silica's is 9.9 eV against a measured 8.9 (Afanas'ev and Stesmans, 2000), and MgO's barriers on GaN are 2.3 eV for holes and 0.1 for electrons, against a measured 1.2 and 2.8 (Supardan and colleagues, 2019)."], "caution": "Some of these results are doubtful; see the notes after them.", "quench_ps": 13.8, "partly_crystallised": true, "strongest_bragg_peak_of_the_cations": 0.636, "barriers_ev": {"electrons": -0.512, "holes": 2.501}, "r2scan_gap_at_one_k_point_ev": 2.208, "largest_force_left_ev_angstrom": 0.255, "structure_from_learned_potential": {"lattice_angstrom": [[9.228, 5.328, 0.0], [-9.228, 5.328, 0.0], [0.0, 0.0, 45.113]], "sites_fractional": [["Si", 0.0005, 0.5096, 0.6083], ["Si", 0.1691, 0.8382, 0.607], ["Si", 0.9978, 0.0033, 0.6084], ["Si", 0.1659, 0.337, 0.6085], ["Si", 0.3326, 0.6719, 0.6078], ["Si", 0.3333, 0.171, 0.6085], ["Si", 0.5008, 0.5089, 0.6069], ["Si", 0.6666, 0.8419, 0.6075], ["Si", 0.5019, 0.0052, 0.6062], ["Si", 0.6699, 0.3417, 0.6061], ["Si", 0.8356, 0.6751, 0.6078], ["Si", 0.8333, 0.1743, 0.6087], ["C", 0.1673, 0.6714, 0.5934], ["C", 0.3346, 0.0062, 0.5936], ["C", 0.1668, 0.1705, 0.5945], ["C", 0.3323, 0.5036, 0.5938], ["C", 0.4994, 0.8369, 0.5931], ["C", 0.4993, 0.339, 0.5942], ["C", 0.668, 0.6739, 0.5939], ["C", 0.8335, 0.0071, 0.594], ["C", 0.6682, 0.1728, 0.5932], ["C", 0.8354, 0.5082, 0.593], ["C", 0.002, 0.839, 0.5936], ["C", 0.0007, 0.34, 0.5949], ["Si", 0.1666, 0.6671, 0.5517], ["Si", 0.3333, 0.0011, 0.5517], ["Si", 0.1667, 0.1672, 0.5522], ["Si", 0.3328, 0.5003, 0.5518], ["Si", 0.4998, 0.8336, 0.5516], ["Si", 0.4993, 0.334, 0.5519], ["Si", 0.667, 0.6679, 0.5518], ["Si", 0.8334, 0.0014, 0.552], ["Si", 0.6673, 0.1676, 0.5515], ["Si", 0.8341, 0.5017, 0.5516], ["Si", 0.0003, 0.8342, 0.5518], ["Si", 0.0, 0.3344, 0.5523], ["C", 0.1667, 0.5, 0.5378], ["C", 0.3333, 0.8333, 0.5378], ["C", 0.1667, 1.0, 0.5378], ["C", 0.3333, 0.3333, 0.5378], ["C", 0.5, 0.6667, 0.5378], ["C", 0.5, 0.1667, 0.5378], ["C", 0.6667, 0.5, 0.5378], ["C", 0.8333, 0.8333, 0.5378], ["C", 0.6667, 1.0, 0.5378], ["C", 0.8333, 0.3333, 0.5378], ["C", 0.0, 0.6667, 0.5378], ["C", 0.0, 0.1667, 0.5378], ["Si", 0.1667, 0.5, 0.4958], ["Si", 0.3333, 0.8333, 0.4958], ["Si", 0.1667, 1.0, 0.4958], ["Si", 0.3333, 0.3333, 0.4958], ["Si", 0.5, 0.6667, 0.4958], ["Si", 0.5, 0.1667, 0.4958], ["Si", 0.6667, 0.5, 0.4958], ["Si", 0.8333, 0.8333, 0.4958], ["Si", 0.6667, 1.0, 0.4958], ["Si", 0.8333, 0.3333, 0.4958], ["Si", 0.0, 0.6667, 0.4958], ["Si", 0.0, 0.1667, 0.4958], ["C", 0.1667, 0.6667, 0.4819], ["C", 0.3333, 0.0, 0.4819], ["C", 0.1667, 0.1667, 0.4819], ["C", 0.3333, 0.5, 0.4819], ["C", 0.5, 0.8333, 0.4819], ["C", 0.5, 0.3333, 0.4819], ["C", 0.6667, 0.6667, 0.4819], ["C", 0.8333, 0.0, 0.4819], ["C", 0.6667, 0.1667, 0.4819], ["C", 0.8333, 0.5, 0.4819], ["C", 0.0, 0.8333, 0.4819], ["C", 0.0, 0.3333, 0.4819], ["Si", 0.1667, 0.6667, 0.44], ["Si", 0.3333, 0.0, 0.44], ["Si", 0.1667, 0.1667, 0.44], ["Si", 0.3333, 0.5, 0.44], ["Si", 0.5, 0.8333, 0.44], ["Si", 0.5, 0.3333, 0.44], ["Si", 0.6667, 0.6667, 0.44], ["Si", 0.8333, 0.0, 0.44], ["Si", 0.6667, 0.1667, 0.44], ["Si", 0.8333, 0.5, 0.44], ["Si", 0.0, 0.8333, 0.44], ["Si", 0.0, 0.3333, 0.44], ["C", 1.0, 0.5, 0.4262], ["C", 0.1667, 0.8333, 0.4262], ["C", 0.0, 0.0, 0.4262], ["C", 0.1667, 0.3333, 0.4262], ["C", 0.3333, 0.6667, 0.4262], ["C", 0.3333, 0.1667, 0.4262], ["C", 0.5, 0.5, 0.4262], ["C", 0.6667, 0.8333, 0.4262], ["C", 0.5, 1.0, 0.4262], ["C", 0.6667, 0.3333, 0.4262], ["C", 0.8333, 0.6667, 0.4262], ["C", 0.8333, 0.1667, 0.4262], ["Si", 1.0, 0.5, 0.3842], ["Si", 0.1667, 0.8333, 0.3842], ["Si", 0.0, 0.0, 0.3842], ["Si", 0.1667, 0.3333, 0.3842], ["Si", 0.3333, 0.6667, 0.3842], ["Si", 0.3333, 0.1667, 0.3842], ["Si", 0.5, 0.5, 0.3842], ["Si", 0.6667, 0.8333, 0.3842], ["Si", 0.5, 1.0, 0.3842], ["Si", 0.6667, 0.3333, 0.3842], ["Si", 0.8333, 0.6667, 0.3842], ["Si", 0.8333, 0.1667, 0.3842], ["C", 0.1667, 0.6667, 0.3702], ["C", 0.3333, 0.0, 0.3702], ["C", 0.1667, 0.1667, 0.3702], ["C", 0.3333, 0.5, 0.3702], ["C", 0.5, 0.8333, 0.3702], ["C", 0.5, 0.3333, 0.3702], ["C", 0.6667, 0.6667, 0.3702], ["C", 0.8333, 0.0, 0.3702], ["C", 0.6667, 0.1667, 0.3702], ["C", 0.8333, 0.5, 0.3702], ["C", 0.0, 0.8333, 0.3702], ["C", 0.0, 0.3333, 0.3702], ["H", 0.1667, 0.6667, 0.3465], ["H", 0.3333, 0.0, 0.3465], ["H", 0.1667, 0.1667, 0.3465], ["H", 0.3333, 0.5, 0.3465], ["H", 0.5, 0.8333, 0.3465], ["H", 0.5, 0.3333, 0.3465], ["H", 0.6667, 0.6667, 0.3465], ["H", 0.8333, 0.0, 0.3465], ["H", 0.6667, 0.1667, 0.3465], ["H", 0.8333, 0.5, 0.3465], ["H", 0.0, 0.8333, 0.3465], ["H", 0.0, 0.3333, 0.3465], ["Si", 0.9991, 0.4962, 0.9995], ["Si", 0.1672, 0.8353, 0.999], ["Si", 0.9966, 0.9959, 0.9996], ["Si", 0.1658, 0.3311, 0.9998], ["Si", 0.3311, 0.6691, 0.9984], ["Si", 0.3359, 0.1725, 0.9994], ["Si", 0.501, 0.5008, 0.0007], ["Si", 0.664, 0.8315, 0.9997], ["Si", 0.4996, 0.0016, 0.9976], ["Si", 0.6693, 0.3335, 0.0003], ["Si", 0.8319, 0.6633, 0.001], ["Si", 0.8387, 0.1645, 0.0], ["C", 0.1647, 0.6673, 0.0131], ["C", 0.3341, 0.0021, 0.0126], ["C", 0.165, 0.1641, 0.0134], ["C", 0.3326, 0.5007, 0.0132], ["C", 0.4985, 0.835, 0.0127], ["C", 0.5028, 0.3348, 0.0142], ["C", 0.6668, 0.6667, 0.0144], ["C", 0.8322, 0.997, 0.0142], ["C", 0.6685, 0.1651, 0.0127], ["C", 0.8341, 0.4986, 0.0143], ["C", 0.9997, 0.8317, 0.0136], ["C", 0.0011, 0.3324, 0.0141], ["Si", 0.1664, 0.6669, 0.0553], ["Si", 0.3336, 0.0002, 0.0551], ["Si", 0.1662, 0.1661, 0.0555], ["Si", 0.333, 0.5003, 0.0554], ["Si", 0.4996, 0.8339, 0.0551], ["Si", 0.5005, 0.3335, 0.0559], ["Si", 0.6667, 0.6668, 0.056], ["Si", 0.8331, 0.9995, 0.0558], ["Si", 0.6667, 0.1659, 0.0553], ["Si", 0.8335, 0.4997, 0.056], ["Si", 0.0002, 0.8332, 0.0557], ["Si", 0.0003, 0.3333, 0.0558], ["C", 0.1667, 0.5, 0.0696], ["C", 0.3333, 0.8333, 0.0696], ["C", 0.1667, 1.0, 0.0696], ["C", 0.3333, 0.3333, 0.0696], ["C", 0.5, 0.6667, 0.0696], ["C", 0.5, 0.1667, 0.0696], ["C", 0.6667, 0.5, 0.0696], ["C", 0.8333, 0.8333, 0.0696], ["C", 0.6667, 1.0, 0.0696], ["C", 0.8333, 0.3333, 0.0696], ["C", 0.0, 0.6667, 0.0696], ["C", 0.0, 0.1667, 0.0696], ["Si", 0.1667, 0.5, 0.1116], ["Si", 0.3333, 0.8333, 0.1116], ["Si", 0.1667, 1.0, 0.1116], ["Si", 0.3333, 0.3333, 0.1116], ["Si", 0.5, 0.6667, 0.1116], ["Si", 0.5, 0.1667, 0.1116], ["Si", 0.6667, 0.5, 0.1116], ["Si", 0.8333, 0.8333, 0.1116], ["Si", 0.6667, 1.0, 0.1116], ["Si", 0.8333, 0.3333, 0.1116], ["Si", 0.0, 0.6667, 0.1116], ["Si", 0.0, 0.1667, 0.1116], ["C", 0.1667, 0.6667, 0.1256], ["C", 0.3333, 0.0, 0.1256], ["C", 0.1667, 0.1667, 0.1256], ["C", 0.3333, 0.5, 0.1256], ["C", 0.5, 0.8333, 0.1256], ["C", 0.5, 0.3333, 0.1256], ["C", 0.6667, 0.6667, 0.1256], ["C", 0.8333, 0.0, 0.1256], ["C", 0.6667, 0.1667, 0.1256], ["C", 0.8333, 0.5, 0.1256], ["C", 0.0, 0.8333, 0.1256], ["C", 0.0, 0.3333, 0.1256], ["Si", 0.1667, 0.6667, 0.1674], ["Si", 0.3333, 0.0, 0.1674], ["Si", 0.1667, 0.1667, 0.1674], ["Si", 0.3333, 0.5, 0.1674], ["Si", 0.5, 0.8333, 0.1674], ["Si", 0.5, 0.3333, 0.1674], ["Si", 0.6667, 0.6667, 0.1674], ["Si", 0.8333, 0.0, 0.1674], ["Si", 0.6667, 0.1667, 0.1674], ["Si", 0.8333, 0.5, 0.1674], ["Si", 0.0, 0.8333, 0.1674], ["Si", 0.0, 0.3333, 0.1674], ["C", 1.0, 0.5, 0.1813], ["C", 0.1667, 0.8333, 0.1813], ["C", 0.0, 0.0, 0.1813], ["C", 0.1667, 0.3333, 0.1813], ["C", 0.3333, 0.6667, 0.1813], ["C", 0.3333, 0.1667, 0.1813], ["C", 0.5, 0.5, 0.1813], ["C", 0.6667, 0.8333, 0.1813], ["C", 0.5, 1.0, 0.1813], ["C", 0.6667, 0.3333, 0.1813], ["C", 0.8333, 0.6667, 0.1813], ["C", 0.8333, 0.1667, 0.1813], ["Si", 1.0, 0.5, 0.2233], ["Si", 0.1667, 0.8333, 0.2233], ["Si", 0.0, 0.0, 0.2233], ["Si", 0.1667, 0.3333, 0.2233], ["Si", 0.3333, 0.6667, 0.2233], ["Si", 0.3333, 0.1667, 0.2233], ["Si", 0.5, 0.5, 0.2233], ["Si", 0.6667, 0.8333, 0.2233], ["Si", 0.5, 1.0, 0.2233], ["Si", 0.6667, 0.3333, 0.2233], ["Si", 0.8333, 0.6667, 0.2233], ["Si", 0.8333, 0.1667, 0.2233], ["C", 0.1667, 0.6667, 0.2372], ["C", 0.3333, 0.0, 0.2372], ["C", 0.1667, 0.1667, 0.2372], ["C", 0.3333, 0.5, 0.2372], ["C", 0.5, 0.8333, 0.2372], ["C", 0.5, 0.3333, 0.2372], ["C", 0.6667, 0.6667, 0.2372], ["C", 0.8333, 0.0, 0.2372], ["C", 0.6667, 0.1667, 0.2372], ["C", 0.8333, 0.5, 0.2372], ["C", 0.0, 0.8333, 0.2372], ["C", 0.0, 0.3333, 0.2372], ["H", 0.1667, 0.6667, 0.2609], ["H", 0.3333, 0.0, 0.2609], ["H", 0.1667, 0.1667, 0.2609], ["H", 0.3333, 0.5, 0.2609], ["H", 0.5, 0.8333, 0.2609], ["H", 0.5, 0.3333, 0.2609], ["H", 0.6667, 0.6667, 0.2609], ["H", 0.8333, 0.0, 0.2609], ["H", 0.6667, 0.1667, 0.2609], ["H", 0.8333, 0.5, 0.2609], ["H", 0.0, 0.8333, 0.2609], ["H", 0.0, 0.3333, 0.2609], ["O", 0.5031, 0.5018, 0.9644], ["Sm", 0.8324, 0.3578, 0.6761], ["O", 0.8578, 0.2127, 0.8988], ["O", 0.98, 0.9818, 0.963], ["O", 0.502, 0.5211, 0.6443], ["O", 0.8817, 0.911, 0.7711], ["Sm", 0.6801, 0.7124, 0.7993], ["Sm", 0.0183, 0.4229, 0.7444], ["O", 0.5045, 0.0021, 0.6422], ["O", 0.0568, 0.8095, 0.8497], ["O", 0.0346, 0.768, 0.751], ["O", 0.3535, 0.217, 0.8519], ["O", 0.9934, 0.5221, 0.6446], ["O", 0.819, 0.6231, 0.9076], ["O", 0.3293, 0.3368, 0.6952], ["Sm", 0.2646, 0.7781, 0.8624], ["O", 0.7393, 0.5512, 0.6962], ["Sm", 0.329, 0.505, 0.9373], ["O", 0.3871, 0.1929, 0.7516], ["Sm", 0.3485, 0.9908, 0.6747], ["O", 0.1638, 0.3244, 0.9635], ["Sc", 0.1515, 0.0328, 0.8677], ["O", 0.0496, 0.5372, 0.7878], ["O", 0.9922, 0.0028, 0.6441], ["O", 0.5708, 0.186, 0.8144], ["O", 0.6088, 0.0006, 0.7603], ["O", 0.4996, 0.0159, 0.9606], ["Sm", 0.8349, 0.0532, 0.7424], ["O", 0.1441, 0.0567, 0.9097], ["O", 0.8292, 0.6571, 0.9641], ["O", 0.8393, 0.6881, 0.6441], ["Sm", 0.7786, 0.0166, 0.8694], ["Sm", 0.8085, 0.5908, 0.7446], ["O", 0.3451, 0.1909, 0.9635], ["O", 0.5589, 0.2319, 0.9063], ["Sm", 0.9767, 0.0824, 0.8058], ["O", 0.3366, 0.1708, 0.6458], ["Sc", 0.3281, 0.5146, 0.6688], ["O", 0.6057, 0.5868, 0.7554], ["O", 0.2611, 0.5371, 0.747], ["O", 0.9254, 0.2316, 0.7804], ["Sm", 0.0401, 0.4134, 0.8763], ["Sm", 0.6194, 0.4525, 0.9305], ["O", 0.9892, 0.5321, 0.7063], ["Sm", 0.2702, 0.5699, 0.799], ["Sm", 0.0083, 0.7055, 0.6755], ["O", 0.2528, 0.5466, 0.8486], ["Sm", 0.3924, 0.4476, 0.8626], ["O", 0.5648, 0.1976, 0.6914], ["O", 0.7108, 0.884, 0.7086], ["O", 0.0132, 0.1099, 0.8532], ["O", 0.2954, 0.8038, 0.814], ["Sm", 0.0121, 0.6517, 0.9355], ["O", 0.3239, 0.6701, 0.9626], ["Sc", 0.8103, 0.8169, 0.9402], ["O", 0.0587, 0.1426, 0.7251], ["Sm", 0.8173, 0.3764, 0.8036], ["O", 0.1136, 0.6246, 0.8955], ["Sm", 0.6842, 0.7135, 0.6772], ["Sm", 0.6603, 0.0124, 0.6762], ["O", 0.1443, 0.9493, 0.6964], ["O", 0.4885, 0.5139, 0.9043], ["O", 0.8321, 0.6092, 0.8016], ["O", 0.6655, 0.8512, 0.6439], ["O", 0.3242, 0.3844, 0.7941], ["O", 0.1828, 0.3629, 0.9011], ["O", 0.6769, 0.3537, 0.6419], ["Sm", 0.3748, 0.2121, 0.8018], ["O", 0.8655, 0.4348, 0.8501], ["O", 0.4724, 0.6194, 0.7005], ["O", 0.546, 0.9775, 0.8591], ["O", 0.6781, 0.3361, 0.9637], ["O", 0.4906, 0.7362, 0.7872], ["Sm", 0.5246, 0.3596, 0.6736], ["O", 0.6641, 0.8247, 0.9636], ["Sm", 0.1282, 0.998, 0.7448], ["Sm", 0.3156, 0.0336, 0.9328], ["O", 0.1701, 0.3365, 0.6453], ["O", 0.6156, 0.5887, 0.8424], ["O", 0.8084, 0.2002, 0.711], ["O", 0.1769, 0.8365, 0.6433], ["O", 0.3291, 0.6643, 0.6438], ["Sm", 0.3838, 0.4193, 0.7429], ["O", 0.1666, 0.8423, 0.9617], ["O", 0.8262, 0.1831, 0.6453], ["O", 0.9914, 0.4882, 0.9634], ["O", 0.159, 0.0244, 0.7963], ["Sm", 0.5821, 0.1668, 0.7384], ["O", 0.8309, 0.9357, 0.9062], ["O", 0.7455, 0.939, 0.8216], ["O", 0.3166, 0.982, 0.8827], ["Sc", 0.5019, 0.1438, 0.8656], ["Sm", 0.0737, 0.7646, 0.7989], ["Sm", 0.4863, 0.771, 0.7358], ["O", 0.4523, 0.9164, 0.7066], ["Sm", 0.8306, 0.6171, 0.8589], ["O", 0.7646, 0.3745, 0.7555], ["Sm", 0.0246, 0.1615, 0.9284], ["Sm", 0.6976, 0.176, 0.9366], ["O", 0.8531, 0.162, 0.9638], ["Sm", 0.127, 0.147, 0.6778], ["Sm", 0.545, 0.9504, 0.8082]]}, "structure_after_r2scan": {"lattice_angstrom": [[9.228, 5.328, 0.0], [-9.228, 5.328, 0.0], [0.0, 0.0, 45.113]], "sites_fractional": [["Si", 1.0, 0.5042, 0.6074], ["Si", 0.1672, 0.8339, 0.6061], ["Si", 0.9973, 0.9985, 0.6079], ["Si", 0.1625, 0.3316, 0.6077], ["Si", 0.3324, 0.6681, 0.6079], ["Si", 0.3346, 0.169, 0.6073], ["Si", 0.5008, 0.5036, 0.6059], ["Si", 0.6657, 0.8372, 0.6063], ["Si", 0.4984, 0.0004, 0.6058], ["Si", 0.6688, 0.3369, 0.6056], ["Si", 0.8355, 0.6699, 0.6067], ["Si", 0.8319, 0.1675, 0.6072], ["C", 0.1674, 0.6675, 0.5933], ["C", 0.3327, 0.0022, 0.593], ["C", 0.1659, 0.1669, 0.5942], ["C", 0.3312, 0.4996, 0.5939], ["C", 0.498, 0.8332, 0.593], ["C", 0.5003, 0.3362, 0.5932], ["C", 0.6675, 0.6698, 0.5934], ["C", 0.8331, 0.0019, 0.5932], ["C", 0.6661, 0.1678, 0.5929], ["C", 0.8347, 0.5034, 0.5927], ["C", 0.001, 0.835, 0.5931], ["C", 0.9989, 0.3353, 0.5941], ["Si", 0.1668, 0.6665, 0.5516], ["Si", 0.3329, 0.0004, 0.5514], ["Si", 0.1664, 0.1665, 0.552], ["Si", 0.3325, 0.4997, 0.5518], ["Si", 0.4993, 0.8329, 0.5514], ["Si", 0.4997, 0.3337, 0.5514], ["Si", 0.667, 0.6672, 0.5515], ["Si", 0.8333, 0.0004, 0.5516], ["Si", 0.6668, 0.1666, 0.5514], ["Si", 0.834, 0.5008, 0.5513], ["Si", 0.0002, 0.8337, 0.5515], ["Si", 0.9997, 0.3336, 0.5519], ["C", 0.1667, 0.5, 0.5378], ["C", 0.3333, 0.8333, 0.5378], ["C", 0.1667, 1.0, 0.5378], ["C", 0.3333, 0.3333, 0.5378], ["C", 0.5, 0.6667, 0.5378], ["C", 0.5, 0.1667, 0.5378], ["C", 0.6667, 0.5, 0.5378], ["C", 0.8333, 0.8333, 0.5378], ["C", 0.6667, 1.0, 0.5378], ["C", 0.8333, 0.3333, 0.5378], ["C", 0.0, 0.6667, 0.5378], ["C", 0.0, 0.1667, 0.5378], ["Si", 0.1667, 0.5, 0.4958], ["Si", 0.3333, 0.8333, 0.4958], ["Si", 0.1667, 1.0, 0.4958], ["Si", 0.3333, 0.3333, 0.4958], ["Si", 0.5, 0.6667, 0.4958], ["Si", 0.5, 0.1667, 0.4958], ["Si", 0.6667, 0.5, 0.4958], ["Si", 0.8333, 0.8333, 0.4958], ["Si", 0.6667, 1.0, 0.4958], ["Si", 0.8333, 0.3333, 0.4958], ["Si", 0.0, 0.6667, 0.4958], ["Si", 0.0, 0.1667, 0.4958], ["C", 0.1667, 0.6667, 0.4819], ["C", 0.3333, 0.0, 0.4819], ["C", 0.1667, 0.1667, 0.4819], ["C", 0.3333, 0.5, 0.4819], ["C", 0.5, 0.8333, 0.4819], ["C", 0.5, 0.3333, 0.4819], ["C", 0.6667, 0.6667, 0.4819], ["C", 0.8333, 0.0, 0.4819], ["C", 0.6667, 0.1667, 0.4819], ["C", 0.8333, 0.5, 0.4819], ["C", 0.0, 0.8333, 0.4819], ["C", 0.0, 0.3333, 0.4819], ["Si", 0.1667, 0.6667, 0.44], ["Si", 0.3333, 0.0, 0.44], ["Si", 0.1667, 0.1667, 0.44], ["Si", 0.3333, 0.5, 0.44], ["Si", 0.5, 0.8333, 0.44], ["Si", 0.5, 0.3333, 0.44], ["Si", 0.6667, 0.6667, 0.44], ["Si", 0.8333, 0.0, 0.44], ["Si", 0.6667, 0.1667, 0.44], ["Si", 0.8333, 0.5, 0.44], ["Si", 0.0, 0.8333, 0.44], ["Si", 0.0, 0.3333, 0.44], ["C", 1.0, 0.5, 0.4262], ["C", 0.1667, 0.8333, 0.4262], ["C", 0.0, 0.0, 0.4262], ["C", 0.1667, 0.3333, 0.4262], ["C", 0.3333, 0.6667, 0.4262], ["C", 0.3333, 0.1667, 0.4262], ["C", 0.5, 0.5, 0.4262], ["C", 0.6667, 0.8333, 0.4262], ["C", 0.5, 1.0, 0.4262], ["C", 0.6667, 0.3333, 0.4262], ["C", 0.8333, 0.6667, 0.4262], ["C", 0.8333, 0.1667, 0.4262], ["Si", 1.0, 0.5, 0.3842], ["Si", 0.1667, 0.8333, 0.3842], ["Si", 0.0, 0.0, 0.3842], ["Si", 0.1667, 0.3333, 0.3842], ["Si", 0.3333, 0.6667, 0.3842], ["Si", 0.3333, 0.1667, 0.3842], ["Si", 0.5, 0.5, 0.3842], ["Si", 0.6667, 0.8333, 0.3842], ["Si", 0.5, 1.0, 0.3842], ["Si", 0.6667, 0.3333, 0.3842], ["Si", 0.8333, 0.6667, 0.3842], ["Si", 0.8333, 0.1667, 0.3842], ["C", 0.1667, 0.6667, 0.3702], ["C", 0.3333, 0.0, 0.3702], ["C", 0.1667, 0.1667, 0.3702], ["C", 0.3333, 0.5, 0.3702], ["C", 0.5, 0.8333, 0.3702], ["C", 0.5, 0.3333, 0.3702], ["C", 0.6667, 0.6667, 0.3702], ["C", 0.8333, 0.0, 0.3702], ["C", 0.6667, 0.1667, 0.3702], ["C", 0.8333, 0.5, 0.3702], ["C", 0.0, 0.8333, 0.3702], ["C", 0.0, 0.3333, 0.3702], ["H", 0.1667, 0.6667, 0.3465], ["H", 0.3333, 0.0, 0.3465], ["H", 0.1667, 0.1667, 0.3465], ["H", 0.3333, 0.5, 0.3465], ["H", 0.5, 0.8333, 0.3465], ["H", 0.5, 0.3333, 0.3465], ["H", 0.6667, 0.6667, 0.3465], ["H", 0.8333, 0.0, 0.3465], ["H", 0.6667, 0.1667, 0.3465], ["H", 0.8333, 0.5, 0.3465], ["H", 0.0, 0.8333, 0.3465], ["H", 0.0, 0.3333, 0.3465], ["Si", 0.9982, 0.4934, 0.0011], ["Si", 0.1661, 0.8331, 0.0005], ["Si", 0.9957, 0.9929, 0.0013], ["Si", 0.1686, 0.3348, 0.0006], ["Si", 0.3303, 0.6698, 0.9997], ["Si", 0.335, 0.1722, 0.9993], ["Si", 0.5008, 0.5021, 0.0005], ["Si", 0.6638, 0.8333, 0.0003], ["Si", 0.5009, 0.9993, 0.9994], ["Si", 0.6689, 0.3304, 0.0014], ["Si", 0.8317, 0.661, 0.0011], ["Si", 0.8422, 0.1643, 0.0017], ["C", 0.1635, 0.6655, 0.0142], ["C", 0.3345, 0.0023, 0.0129], ["C", 0.1648, 0.1644, 0.0133], ["C", 0.3342, 0.5023, 0.0139], ["C", 0.4985, 0.8335, 0.0139], ["C", 0.5021, 0.3346, 0.0139], ["C", 0.6676, 0.6674, 0.014], ["C", 0.8322, 0.9956, 0.0152], ["C", 0.6701, 0.1638, 0.0137], ["C", 0.8331, 0.4971, 0.0147], ["C", 0.9987, 0.8291, 0.0145], ["C", 0.0031, 0.3323, 0.0153], ["Si", 0.166, 0.6664, 0.0558], ["Si", 0.3337, 0.0005, 0.0553], ["Si", 0.1662, 0.1661, 0.0556], ["Si", 0.3334, 0.5007, 0.0556], ["Si", 0.4997, 0.8334, 0.0557], ["Si", 0.5002, 0.3335, 0.0557], ["Si", 0.6668, 0.6669, 0.0558], ["Si", 0.8328, 0.9989, 0.0563], ["Si", 0.6672, 0.1656, 0.0557], ["Si", 0.8333, 0.4997, 0.0562], ["Si", 0.9996, 0.8323, 0.0561], ["Si", 0.0008, 0.3333, 0.0564], ["C", 0.1667, 0.5, 0.0696], ["C", 0.3333, 0.8333, 0.0696], ["C", 0.1667, 1.0, 0.0696], ["C", 0.3333, 0.3333, 0.0696], ["C", 0.5, 0.6667, 0.0696], ["C", 0.5, 0.1667, 0.0696], ["C", 0.6667, 0.5, 0.0696], ["C", 0.8333, 0.8333, 0.0696], ["C", 0.6667, 1.0, 0.0696], ["C", 0.8333, 0.3333, 0.0696], ["C", 0.0, 0.6667, 0.0696], ["C", 0.0, 0.1667, 0.0696], ["Si", 0.1667, 0.5, 0.1116], ["Si", 0.3333, 0.8333, 0.1116], ["Si", 0.1667, 1.0, 0.1116], ["Si", 0.3333, 0.3333, 0.1116], ["Si", 0.5, 0.6667, 0.1116], ["Si", 0.5, 0.1667, 0.1116], ["Si", 0.6667, 0.5, 0.1116], ["Si", 0.8333, 0.8333, 0.1116], ["Si", 0.6667, 1.0, 0.1116], ["Si", 0.8333, 0.3333, 0.1116], ["Si", 0.0, 0.6667, 0.1116], ["Si", 0.0, 0.1667, 0.1116], ["C", 0.1667, 0.6667, 0.1256], ["C", 0.3333, 0.0, 0.1256], ["C", 0.1667, 0.1667, 0.1256], ["C", 0.3333, 0.5, 0.1256], ["C", 0.5, 0.8333, 0.1256], ["C", 0.5, 0.3333, 0.1256], ["C", 0.6667, 0.6667, 0.1256], ["C", 0.8333, 0.0, 0.1256], ["C", 0.6667, 0.1667, 0.1256], ["C", 0.8333, 0.5, 0.1256], ["C", 0.0, 0.8333, 0.1256], ["C", 0.0, 0.3333, 0.1256], ["Si", 0.1667, 0.6667, 0.1674], ["Si", 0.3333, 0.0, 0.1674], ["Si", 0.1667, 0.1667, 0.1674], ["Si", 0.3333, 0.5, 0.1674], ["Si", 0.5, 0.8333, 0.1674], ["Si", 0.5, 0.3333, 0.1674], ["Si", 0.6667, 0.6667, 0.1674], ["Si", 0.8333, 0.0, 0.1674], ["Si", 0.6667, 0.1667, 0.1674], ["Si", 0.8333, 0.5, 0.1674], ["Si", 0.0, 0.8333, 0.1674], ["Si", 0.0, 0.3333, 0.1674], ["C", 1.0, 0.5, 0.1813], ["C", 0.1667, 0.8333, 0.1813], ["C", 0.0, 0.0, 0.1813], ["C", 0.1667, 0.3333, 0.1813], ["C", 0.3333, 0.6667, 0.1813], ["C", 0.3333, 0.1667, 0.1813], ["C", 0.5, 0.5, 0.1813], ["C", 0.6667, 0.8333, 0.1813], ["C", 0.5, 1.0, 0.1813], ["C", 0.6667, 0.3333, 0.1813], ["C", 0.8333, 0.6667, 0.1813], ["C", 0.8333, 0.1667, 0.1813], ["Si", 1.0, 0.5, 0.2233], ["Si", 0.1667, 0.8333, 0.2233], ["Si", 0.0, 0.0, 0.2233], ["Si", 0.1667, 0.3333, 0.2233], ["Si", 0.3333, 0.6667, 0.2233], ["Si", 0.3333, 0.1667, 0.2233], ["Si", 0.5, 0.5, 0.2233], ["Si", 0.6667, 0.8333, 0.2233], ["Si", 0.5, 1.0, 0.2233], ["Si", 0.6667, 0.3333, 0.2233], ["Si", 0.8333, 0.6667, 0.2233], ["Si", 0.8333, 0.1667, 0.2233], ["C", 0.1667, 0.6667, 0.2372], ["C", 0.3333, 0.0, 0.2372], ["C", 0.1667, 0.1667, 0.2372], ["C", 0.3333, 0.5, 0.2372], ["C", 0.5, 0.8333, 0.2372], ["C", 0.5, 0.3333, 0.2372], ["C", 0.6667, 0.6667, 0.2372], ["C", 0.8333, 0.0, 0.2372], ["C", 0.6667, 0.1667, 0.2372], ["C", 0.8333, 0.5, 0.2372], ["C", 0.0, 0.8333, 0.2372], ["C", 0.0, 0.3333, 0.2372], ["H", 0.1667, 0.6667, 0.2609], ["H", 0.3333, 0.0, 0.2609], ["H", 0.1667, 0.1667, 0.2609], ["H", 0.3333, 0.5, 0.2609], ["H", 0.5, 0.8333, 0.2609], ["H", 0.5, 0.3333, 0.2609], ["H", 0.6667, 0.6667, 0.2609], ["H", 0.8333, 0.0, 0.2609], ["H", 0.6667, 0.1667, 0.2609], ["H", 0.8333, 0.5, 0.2609], ["H", 0.0, 0.8333, 0.2609], ["H", 0.0, 0.3333, 0.2609], ["O", 0.5031, 0.5094, 0.9643], ["Sm", 0.8369, 0.3432, 0.6754], ["O", 0.8686, 0.1707, 0.9018], ["O", 0.9775, 0.97, 0.9649], ["O", 0.5017, 0.512, 0.6433], ["O", 0.8902, 0.8811, 0.7693], ["Sm", 0.6791, 0.6696, 0.7974], ["Sm", 0.0169, 0.3724, 0.7434], ["O", 0.4922, 0.9945, 0.6418], ["O", 0.0607, 0.7742, 0.8533], ["O", 0.0529, 0.7425, 0.7512], ["O", 0.3487, 0.1757, 0.8534], ["O", 0.9963, 0.5135, 0.6438], ["O", 0.8247, 0.5382, 0.9072], ["O", 0.3022, 0.3016, 0.6928], ["Sm", 0.2859, 0.7505, 0.8651], ["O", 0.7537, 0.5423, 0.6953], ["Sm", 0.333, 0.5242, 0.9347], ["O", 0.3686, 0.1563, 0.7513], ["Sm", 0.3286, 0.9937, 0.6735], ["O", 0.1752, 0.34, 0.9642], ["Sc", 0.1485, 0.9927, 0.8693], ["O", 0.048, 0.5006, 0.7877], ["O", 0.9887, 0.993, 0.6436], ["O", 0.5697, 0.1524, 0.8179], ["O", 0.5964, 0.9706, 0.7599], ["O", 0.5046, 0.008, 0.9626], ["Sm", 0.8225, 0.0206, 0.7451], ["O", 0.1329, 0.0194, 0.9108], ["O", 0.8277, 0.6516, 0.9638], ["O", 0.8397, 0.6768, 0.643], ["Sm", 0.7815, 0.9694, 0.8711], ["Sm", 0.8221, 0.5558, 0.7441], ["O", 0.3406, 0.1904, 0.963], ["O", 0.5516, 0.2085, 0.9062], ["Sm", 0.0035, 0.0748, 0.8062], ["O", 0.3469, 0.1746, 0.6438], ["Sc", 0.3264, 0.499, 0.6661], ["O", 0.5899, 0.5028, 0.7581], ["O", 0.2593, 0.5168, 0.7462], ["O", 0.8932, 0.1883, 0.7856], ["Sm", 0.0378, 0.3858, 0.878], ["Sm", 0.6105, 0.4326, 0.9311], ["O", 0.991, 0.5093, 0.7084], ["Sm", 0.2677, 0.5368, 0.7993], ["Sm", 0.0057, 0.6903, 0.6762], ["O", 0.2458, 0.5113, 0.8494], ["Sm", 0.3773, 0.4048, 0.8642], ["O", 0.5866, 0.1926, 0.6916], ["O", 0.6908, 0.8601, 0.7092], ["O", 0.0208, 0.0816, 0.8546], ["O", 0.3063, 0.7717, 0.8153], ["Sm", 0.0268, 0.6411, 0.9356], ["O", 0.3206, 0.6794, 0.9641], ["Sc", 0.8071, 0.8087, 0.9434], ["O", 0.0782, 0.1673, 0.7374], ["Sm", 0.8128, 0.3407, 0.8046], ["O", 0.1631, 0.5953, 0.903], ["Sm", 0.6877, 0.703, 0.6758], ["Sm", 0.6498, 0.9989, 0.675], ["O", 0.1071, 0.9358, 0.6959], ["O", 0.5022, 0.5242, 0.9024], ["O", 0.838, 0.5784, 0.8011], ["O", 0.6618, 0.8422, 0.6427], ["O", 0.2627, 0.3161, 0.7965], ["O", 0.1983, 0.3378, 0.901], ["O", 0.6748, 0.3458, 0.6415], ["Sm", 0.3819, 0.1943, 0.8031], ["O", 0.8695, 0.4121, 0.8514], ["O", 0.4683, 0.5805, 0.7002], ["O", 0.5438, 0.9397, 0.8621], ["O", 0.6759, 0.3241, 0.9652], ["O", 0.4938, 0.7041, 0.7839], ["Sm", 0.5266, 0.3542, 0.6747], ["O", 0.6648, 0.8365, 0.9638], ["Sm", 0.1236, 0.9732, 0.7456], ["Sm", 0.3233, 0.0197, 0.9344], ["O", 0.1593, 0.3297, 0.6447], ["O", 0.5951, 0.5283, 0.8383], ["O", 0.8643, 0.1758, 0.7043], ["O", 0.1721, 0.8305, 0.6425], ["O", 0.3317, 0.6586, 0.6443], ["Sm", 0.3553, 0.3727, 0.741], ["O", 0.1629, 0.8378, 0.9639], ["O", 0.8276, 0.168, 0.6437], ["O", 0.9872, 0.4748, 0.9652], ["O", 0.1694, 0.9918, 0.7989], ["Sm", 0.5572, 0.1336, 0.7388], ["O", 0.8154, 0.8343, 0.9007], ["O", 0.7518, 0.8979, 0.8223], ["O", 0.3166, 0.9536, 0.8847], ["Sc", 0.4989, 0.1121, 0.8665], ["Sm", 0.0818, 0.7357, 0.8005], ["Sm", 0.4597, 0.7431, 0.7336], ["O", 0.4338, 0.911, 0.7073], ["Sm", 0.8205, 0.5913, 0.8607], ["O", 0.7675, 0.3297, 0.7529], ["Sm", 0.0487, 0.1582, 0.9322], ["Sm", 0.7051, 0.1651, 0.9376], ["O", 0.8663, 0.1605, 0.9658], ["Sm", 0.07, 0.1421, 0.6805], ["Sm", 0.5557, 0.9213, 0.8092]]}, "definitions": "The barrier for holes is the channel's valence edge less the insulator's, and that for electrons is the insulator's conduction edge less the channel's. By our own rule, the glass's valence edge passes over one filled level for every 20 anions, which in oxides usually puts it 0.2 to 0.7 eV under the highest, and with nitrogen can put it further. Its conduction edge passes over up to as many empty levels that are spread over fewer than ten atoms.", "notes_on_the_results": {"caveats": ["Half or more of this design's stacks partly crystallised, so its mean barriers aren't those of a wholly amorphous insulator."]}, "run_times": ["r²SCAN and HSE06 on the channel's crystal in our DFT code (8 atoms): 8 s on 16 vCPUs (Intel Xeon).", "melt, quench and vibrations of the glass with PET-MAD, 6 runs (95 atoms): 915 to 1,081 s each on 4 vCPUs (AMD EPYC, Intel Xeon).", "r²SCAN relaxation of the glass in our DFT code, 6 runs (95 atoms): 139 to 504 s each on 16 vCPUs (Intel Xeon).", "levels of the glass in our DFT code, once with HSE06 and twice with dielectric-dependent PBE0, 6 runs (95 atoms): 301 to 598 s each on 16 vCPUs (AMD EPYC, Intel Xeon).", "melt and quench of the insulator on the channel with PET-MAD, 10 runs (270 atoms): 989 to 1,342 s each on 16 vCPUs (AMD EPYC).", "r²SCAN relaxation of the stack in our DFT code, 10 runs (366 atoms): 216 to 418 s each on 16 vCPUs (AMD EPYC, Intel Xeon)."]}